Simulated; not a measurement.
{"formula": "CaMg6Al", "space_group": "Amm2", "property": "optical response and colour of a metal", "method": {"name": "r²SCAN", "program": "dft", "known_error": "In our tests on 21 metals, its reflectance near 633 nm missed the measured one by 4 percentage points in the median, but by 19 to 28 in copper, TiN and AuAl₂, and in an earlier test by 38 in VN."}, "notes": ["The spectrum is that of independent particles, without local fields or spin–orbit coupling. The free electrons' damping isn't calculated, but taken as 0.1 eV. The transitions between bands are smeared by 0.1 eV, and their lifetimes, which would smooth peaks and dips, are left out.", "A reflectance is a flat surface's at normal incidence, and the colour is that of its mirror reflection in daylight. They and ε are means over polarisations. The film is free-standing and has that mean ε, and the sunlight is AM1.5G. The sphere is far smaller than the wavelength, and a value for a range is a mean over photon energy.", "The lowest plasmon is taken as the first energy at which ε₁ rises through zero with an ε₂ under 2, or under 5 if that zero is sharp. The strongest peak of energy loss can lie far higher. Over 8 eV ε₁ often grazes zero, so the plasmon can be many eV wide, and another zero could have counted. Its energy hasn't been tested against measurement."], "caution": "The crystal's structure or ground state is in some doubt; see the notes after the results.", "structure": {"cell": {"a": 5.122, "b": 6.355, "c": 11.589}, "sites": [["Ca", "2a", 0, 0, 0], ["Mg", "2b", 0.5, 0, 0.1663], ["Mg", "2b", 0.5, 0, 0.6471], ["Mg", "4d", 0, 0.2497, 0.7474], ["Mg", "4e", 0.5, 0.2435, 0.4044], ["Al", "2a", 0, 0, 0.4826]], "relaxed_in": "r²SCAN", "starting_structure": "a calculated one from the Alexandria database"}, "values": {"unscreened_plasma_energy_of_free_electrons_eV": 5.01, "least_unscreened_plasma_energy_over_polarisations_eV": 4.67, "polarisation_of_plasmon_and_onset": "along c", "lowest_plasmon_eV": 11.12, "interband_onset_eV": null, "reflectance_percent": {"450 nm": 81, "550 nm": 85, "633 nm": 85, "650 nm": 85}, "permittivity_at_633_nm": {"ε1": -25, "ε2": 12}, "interband_ε2": {"0.5 eV": 178, "0.75 eV": 106, "1 eV": 59, "1.25 eV": 42, "1.5 eV": 24, "2 eV": 11, "3 eV": 4.3, "5 eV": 1.6}, "plasmonic_quality_−ε1/ε2_at_633_nm": 2.1, "colour_CIELAB": {"L*": 94, "a*": 0, "b*": 2, "C*": 2}, "sunlight_absorbed_by_an_opaque_piece_percent": 16, "daylight_through_a_10_nm_film_percent": 27, "width_of_hyperbolic_range_eV": 0.0, "absorption_of_a_small_sphere_in_water_um2_per_um3": {"400 to 700 nm": 11, "700 to 1350 nm": 1.7}, "mean_interband_ε2_from_800_to_2500_nm": 75}, "ground_state": {"method": "r²SCAN", "program": "dft", "energy_above_hull_meV_per_atom": 106, "magnetic_order": "none"}, "notes_on_the_results": {"notes": ["The free electrons' plasma energy is 5.01 eV (4.7 along a, 4.7 along b and 5.6 along c). The plasmon is given for light polarised along c, where the crystal conducts best. With the transitions between bands, the lowest plasmon lies at 11.12 eV, where that polarisation's ε₁ rises through zero and ε₂, with the free electrons' part, is 0.10.", "For light polarised along c, the ε₂ of the transitions between bands is already over 1 at 0.3 eV, the lowest energy that is looked at, so no onset is given. A clear window, in which it stays under 1 just above the plasmon, is looked for only where the plasmon lies under 5 eV.", "At 633 nm, depending on the polarisation, it reflects 86% along a, 82% along b and 87% along c, a contrast of 5 points.", "The absorption of a small sphere of it in water has no strong, clear peak between 0.5 and 5 eV, but rises to 331 μm² per μm³ by 5 eV. The sphere's plasmon needs ε₁ near −3.5 and a small ε₂.", "The remaining notes are on the crystal's structure and ground state.", "Learned potentials relaxed some other structures of this formula and put them higher, and DFT didn't calculate them, so one may still be lower."]}, "run_times": {"this_property": ["r²SCAN single point with independent-particle optics (8 atoms, 336 k-points, 168-point k-mesh for the optics, 99 bands, k·p interpolation between the k-points): 1.9 min on 4 vCPUs (Intel Xeon)."]}}